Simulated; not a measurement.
{"formula": "K3Nb2AsSe11", "space_group": "Cc", "property": "relaxed structure and ground state", "method": {"name": "r²SCAN-L", "program": "VASP 6.6.1", "in_general": "The crystal is relaxed with density functional theory in VASP, a plane-wave PAW code, using r²SCAN-L, a meta-GGA functional that takes the density's Laplacian in place of the orbitals' kinetic energy, with spin. DFT starts from a learned potential's guess (PET-MAD or PET-OMat) where that lies near the starting structure, and from the starting structure too where the guess goes far. A few collinear magnetic orders are tried wherever a moment survives, and the relaxation keeps the starting symmetry unless such an order lowers it. All this is at 0 K, for perfectly ordered crystals, without zero-point energy, spin–orbit coupling, a Hubbard U or long-range dispersion forces. VASP gives the energies, forces and stresses, and our own optimiser moves the atoms and the cell, with the stress corrected for the finite cutoff. With moments it converges badly in VASP at these settings. In our tests on 16 small magnets a tenth of its runs failed, and only four crystals had a result after four or more hours on 16 CPUs. Four elements that it doesn't take here converged in it to energies that seem too low by over 0.1 eV per atom, and a compound could do the same.", "caveats": ["In our tests this functional took one or more elements, which it isn't run on, to energies that seem too low by over 0.1 eV per atom. A compound could do the same."]}, "values": {"volume_Å3_per_atom": 28.69, "density_g_per_cm3": 4.24, "formation_energy_eV_per_atom": -0.829, "band_gap_eV": 1.32, "least_direct_gap_eV": 1.38, "magnetic_order": "none"}, "structure": {"cell": {"a": 15.075, "b": 13.117, "c": 10.027, "beta": 100.28}, "sites": [["K", "4a", 0, 0.0693, 0], ["K", "4a", 0.1188, 0.417, 0.7541], ["K", "4a", 0.2459, 0.0723, 0.6615], ["Nb", "4a", 0.2001, 0.2266, 0.2718], ["Nb", "4a", 0.387, 0.2924, 0.0882], ["As", "4a", 0.4625, 0.1505, 0.8168], ["Se", "4a", 0.0392, 0.1703, 0.6734], ["Se", "4a", 0.0902, 0.3078, 0.0712], ["Se", "4a", 0.1188, 0.35, 0.4237], ["Se", "4a", 0.1288, 0.0768, 0.3303], ["Se", "4a", 0.2065, 0.2005, 0.0134], ["Se", "4a", 0.3017, 0.4622, 0.0246], ["Se", "4a", 0.3089, 0.4045, 0.2491], ["Se", "4a", 0.331, 0.2478, 0.4825], ["Se", "4a", 0.3693, 0.1574, 0.2946], ["Se", "4a", 0.3957, 0.3152, 0.8287], ["Se", "4a", 0.3991, 0.0947, 0.0133]], "relaxed_in": "r²SCAN-L", "starting_structure": "a measured one from the Crystallography Open Database", "before_relaxation": {"space_group": "Cc", "cell": {"a": 14.944, "b": 12.916, "c": 9.945, "beta": 100.48}, "sites": [["K", "4a", 0, 0.0692, 0], ["K", "4a", 0.1208, 0.4221, 0.7505], ["K", "4a", 0.2489, 0.078, 0.6702], ["Nb", "4a", 0.2021, 0.2239, 0.2709], ["Nb", "4a", 0.3884, 0.2899, 0.0876], ["As", "4a", 0.4673, 0.15, 0.8173], ["Se", "4a", 0.0402, 0.171, 0.6713], ["Se", "4a", 0.091, 0.3084, 0.0701], ["Se", "4a", 0.1225, 0.3463, 0.427], ["Se", "4a", 0.1291, 0.0753, 0.3299], ["Se", "4a", 0.2063, 0.2005, 0.0109], ["Se", "4a", 0.3021, 0.4624, 0.0239], ["Se", "4a", 0.3104, 0.4042, 0.2477], ["Se", "4a", 0.3349, 0.2446, 0.4818], ["Se", "4a", 0.3718, 0.1534, 0.2936], ["Se", "4a", 0.3966, 0.3143, 0.8261], ["Se", "4a", 0.4023, 0.0913, 0.0114]]}}, "measured": ["Measured at an unlisted temperature: a = 14.944 Å, b = 12.916 Å, c = 9.945 Å and β = 100.48° (Do and Kanatzidis, Journal of Alloys and Compounds 381, 41, 2004; COD 1536467). The relaxed volume is 3.4% larger. In the measured cell, the relaxed fractional coordinates put every atom within 0.12 Å of its measured place."], "notes_on_the_results": {"notes": ["Relaxed K₃Nb₂AsSe₁₁: space group Cc, 34 atoms in the primitive cell, 28.69 Å³ per atom, 4.24 g/cm³", "Neighbours: K1 has 10 Se at 3.35 to 3.95 Å [1 more Se at 4.18 Å]. K2 has 10 Se at 3.43 to 4.04 Å and 1 As at 3.98 Å [2 more Se at 4.20 to 4.32 Å]. K3 has 10 Se at 3.30 to 4.09 Å and 1 As at 3.51 Å [2 more Se at 4.55 to 4.58 Å]. Nb1 has 7 Se at 2.36 to 2.89 Å [distorted NbSe₇ pentagonal bipyramid]. Nb2 has 7 Se at 2.35 to 2.95 Å [distorted NbSe₇ pentagonal bipyramid]. As has 3 Se (1 at 2.40, 1 at 2.41 and 1 at 2.45 Å) and 2 K at 3.51 and 3.98 Å. Se1 and Se4 have 1 Nb at 2.35 to 2.36 Å and 4 K at 3.30 to 3.68 Å. Se2 has 1 Se at 2.40 Å, 1 Nb at 2.60 Å (Se–Se–Nb 63°) and 3 K (1 at 3.43, 1 at 3.58 and 1 at 4.04 Å). Se3 has 1 As at 2.41 Å, 1 Nb at 2.67 Å (As–Se–Nb 105°) and 2 K at 3.43 and 3.50 Å. Se5 has 1 Se at 2.40 Å, 2 Nb at 2.63 and 2.95 Å and 4 K at 3.54 to 4.05 Å. Se6 and Se8 have 1 Se at 2.36 to 2.38 Å, 1 Nb at 2.59 to 2.64 Å (Se–Se–Nb 63 to 64°) and 2 K at 3.31 to 3.55 Å. Se7 and Se9 have 1 Se at 2.36 to 2.38 Å, 2 Nb at 2.61 to 2.89 Å and 2 K at 3.49 to 3.98 Å. Se10 has 1 As at 2.40 Å, 1 Nb at 2.64 Å (As–Se–Nb 92°) and 1 K at 3.95 Å. Se11 has 1 As at 2.45 Å, 1 Nb at 2.71 Å (As–Se–Nb 90°) and 3 K (1 at 3.68, 1 at 3.74 and 1 at 3.87 Å). The shortest Nb–Nb distance is 3.73 Å.", "Formation energy: −0.829 eV per atom, from bcc K (space group Im-3m), bcc Nb (space group Im-3m), grey As (space group R-3m) and trigonal Se (space group P3_121).", "Magnetism: no moments survive from a start with parallel spins.", "Band gap (r²SCAN-L): 1.32 eV, indirect, from a point near k = (0, 0.64, 0) to a point near k = (0.88, 0.05, −0.52). The least direct gap is 1.38 eV, at a point near k = (0.69, 0, −0.57). Here k is in the reciprocal axes of the conventional cell."]}, "run_times": {"this_calculation": ["The learned potential PET-MAD, first guess at the structure, which DFT may not use (34 atoms): 11 s on 4 vCPUs (AMD EPYC).", "VASP, r²SCAN-L single point, 2 runs (34 atoms): 15 min (9 k-points, spin-polarised, light settings) and 16 min (24 k-points) on 16 vCPUs.", "The learned potential PET-OMat, finite-difference Hessian to precondition DFT's relaxation (34 atoms): 16 s on 4 vCPUs (AMD EPYC).", "VASP, r²SCAN-L relaxation (34 atoms, 9 k-points, 6 steps): 36 min on 16 vCPUs (AMD EPYC).", "VASP, r²SCAN-L single point with band energies (34 atoms, 12 k-points, bands at 141 k-points): 75 min on 16 vCPUs (AMD EPYC).", "Together these used 38 vCPU-hours."]}}